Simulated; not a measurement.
{"material": "amorphous Si₅₆Al₃₀B₁₄ oxide", "nominal_atomic_percent": {"Al": 10.79, "B": 5.04, "O": 64.03, "Si": 20.14}, "how_its_cells_were_made": "The learned potential PET-MAD-S 1.6 cooled 6 melts of about 101 atoms (starting temperature 4200 to 4500 K) at 120 K/ps, with its pressure corrected to DFT's, to 45% of their starting temperature, and then to 300 K in a few ps. VASP, in r²SCAN+rVV10 without spin, then relaxed each glass's atoms and volume at 0 K. Springs kept the hot anions from pairing. So fast a quench leaves more disorder than a real glass has, and the composition may really crystallise or unmix.", "cell": "Number 1 of 6. One cell's values scatter about the glass's.", "atoms_in_the_cell": {"Al": 11, "B": 5, "O": 64, "Si": 20}, "structure": {"method": "A learned potential's quench, last relaxed in r²SCAN+rVV10 by our DFT code.", "cubic_cell_side_angstrom": 10.889, "positions_angstrom": {"Al": [[2.15, 8.54, 3.26], [1.63, 10.76, 1.82], [7.88, 5.45, 1.33], [10.22, 0.54, 7.04], [2.4, 2.42, 8.82], [3.12, 10.38, 9.26], [6.49, 7.67, 8.95], [10.07, 7.39, 2.68], [7.09, 4.23, 9.14], [8.38, 10.16, 9.0], [10.62, 2.99, 4.66]], "B": [[5.93, 7.49, 0.99], [5.78, 3.21, 5.78], [0.11, 3.15, 10.27], [6.39, 1.46, 9.65], [4.2, 6.67, 10.37]], "O": [[5.42, 8.82, 8.24], [1.19, 6.76, 8.07], [7.92, 8.63, 5.61], [10.23, 10.88, 8.77], [2.61, 2.59, 7.14], [0.87, 7.56, 2.86], [2.39, 3.83, 0.98], [6.44, 5.97, 8.25], [9.59, 6.17, 1.35], [5.0, 0.06, 2.08], [7.83, 4.68, 2.9], [9.67, 7.13, 6.93], [2.14, 8.97, 9.17], [10.55, 1.87, 10.57], [1.05, 3.37, 9.35], [8.24, 3.82, 7.89], [2.65, 5.47, 2.89], [4.17, 10.17, 10.61], [6.15, 10.47, 6.31], [9.37, 6.98, 4.2], [10.35, 4.11, 0.08], [10.16, 2.3, 6.56], [10.63, 4.77, 7.43], [6.82, 3.17, 4.91], [6.69, 0.26, 8.83], [1.19, 6.08, 0.52], [9.45, 8.78, 1.85], [8.67, 10.46, 10.72], [6.3, 2.66, 9.11], [1.75, 0.7, 9.36], [6.99, 1.62, 2.56], [3.56, 6.72, 9.19], [2.83, 0.82, 5.17], [5.57, 4.32, 6.54], [4.11, 0.17, 8.01], [9.04, 2.52, 3.73], [3.77, 6.11, 0.63], [6.93, 6.88, 1.55], [0.7, 4.36, 4.33], [3.03, 8.05, 6.9], [3.61, 2.42, 10.06], [7.5, 4.77, 10.7], [9.21, 4.2, 5.35], [1.38, 10.22, 3.52], [6.36, 1.17, 0.09], [8.08, 0.16, 4.52], [10.07, 6.33, 9.56], [0.51, 10.69, 6.05], [5.21, 8.46, 1.58], [4.97, 2.14, 5.87], [4.68, 2.6, 1.57], [3.42, 8.17, 4.33], [2.8, 9.39, 1.77], [0.56, 1.61, 4.12], [0.29, 10.45, 0.55], [2.37, 1.28, 1.28], [5.07, 6.82, 5.97], [7.97, 8.5, 8.96], [3.12, 3.43, 4.64], [7.52, 6.07, 5.83], [2.65, 5.88, 5.43], [5.52, 7.2, 10.48], [9.38, 0.46, 2.21], [8.62, 10.69, 7.06]], "Si": [[3.35, 2.26, 5.75], [2.45, 5.39, 1.29], [10.57, 6.3, 7.99], [5.75, 1.39, 1.56], [9.48, 3.78, 6.95], [2.48, 7.65, 8.35], [6.14, 5.83, 6.62], [5.53, 10.36, 7.81], [8.69, 7.21, 5.61], [8.34, 1.1, 3.24], [0.27, 0.5, 10.01], [7.66, 10.19, 5.82], [9.51, 10.16, 1.12], [8.07, 3.84, 4.18], [3.54, 7.23, 5.61], [2.25, 4.77, 4.32], [3.27, 2.51, 0.74], [10.56, 5.71, 0.09], [4.33, 9.75, 1.23], [1.32, 0.39, 4.79]]}}, "density": {"method": "The volume that VASP's r²SCAN+rVV10 gave after the learned potential's quench.", "known_error": "It was 4% from the measured density (root mean square) in 45 oxide glasses and dense films.", "g_per_cm3": 2.49}, "thermal_conductivity": {"method": "Calculated by the harmonic theory of Allen and Feldman, in r²SCAN+rVV10 without spin, by our plane-wave PAW DFT code. That relaxed the cell's atoms again at its volume, to 0.003 eV/Å, and found its force constants by perturbation theory, at 500 eV and Γ. They were interpolated to 4×4×4 wavevectors, with the long-ranged forces of the Born charges. A mode's diffusivity sums its couplings to the others by the heat flux, and we gave that sum's delta function a Gaussian's standard deviation of 1.5 meV, which is four spacings of the lower half of the modes. The modes have Bose–Einstein statistics, and the structure is frozen at every temperature. Anharmonicity, the long free paths of sound waves, any electrons' heat and a film's interfaces are left out.", "known_error": "It usually reads low, and it failed its check on films. For about 55 bulk oxide glasses at room temperature, it gave a median 0.8 of the measured value, and 0.65 to 1.1 for eight in ten. About a quarter of those were measured as diffusivities, which we multiplied by our own heat capacities. For 19 oxide and nitride films the median was 0.8 too, but that range was 0.5 to 1.6, and it predicted the changes between one laboratory's films no better than assuming none. In–Zn and In–Ga–Zn oxides read 0.45 to 0.75, and no oxide of Hf or Zr could be checked. Other temperatures are nearly unchecked, and the cold values can be much lower still, as Si₃N₄'s was at 100 K.", "at_300_k_w_per_m_k": 0.999, "along_x_y_and_z_at_300_k_w_per_m_k": [0.951, 0.945, 1.1], "by_temperature_w_per_m_k": {"100 K": 0.48, "150 K": 0.68, "200 K": 0.822, "250 K": 0.924, "300 K": 0.999, "400 K": 1.1, "500 K": 1.16, "600 K": 1.2}}, "dielectric_response": {"method": "Perturbation theory in r²SCAN+rVV10 by our DFT code, on a shifted 2×2×2 mesh, with the ions' part from the harmonic modes at Γ. One soft mode can dominate that part in a cell.", "known_error": "These weren't themselves checked against measurements. In 356 oxide cells both constants were a median 2% above those of a method in VASP, whose static constant erred by about 25% against measured oxides. That one was 1.6 to 1.8 times too high for five of nine films with much La or Zr, and only 0.4 to 0.6 of the four highest measured constants, those of Nb₂O₅, SrTa₂O₆, LaLuO₃ and a bismuth borate.", "electronic_dielectric_constant": 2.38, "static_dielectric_constant": 4.89, "mean_born_charges_e": {"Al": 2.73, "B": 2.23, "O": -1.66, "Si": 3.26}}, "run_times": ["r²SCAN+rVV10 relaxation, perturbation theory with a field and Allen–Feldman sums in our DFT code (100 atoms): 362 s on 16 vCPUs (AMD EPYC)."]}